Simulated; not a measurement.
{"formula": "Y5InGa2", "space_group": "I4/mcm", "property": "plasma frequency and Fermi velocity", "method": {"name": "r²SCAN", "program": "The DFT code and BoltzTraP2 26.3.1", "known_error": "In our tests on 28 metals, its plasma frequencies missed the measured ones by 13% in the median and were mostly too high, most of all in the magnets Fe and FeSn, at 1.7 and 2.6 times the measured."}, "notes": ["BoltzTraP2 interpolated the bands from 330 irreducible k-points. The sums over the Fermi surface are at 300 K, without spin–orbit coupling. The plasma frequency is Drude's, unscreened. All electrons are taken to have one mean free path λ, which isn't calculated. Correlations that make electrons heavier are left out.", "These are the figures of the magnetic order that is given, and can change much with that order."], "caution": "The crystal's structure or ground state is in some doubt; see the notes after the results.", "structure": {"cell": {"a": 7.771, "c": 14.323}, "sites": [["Y", "4c", 0, 0, 0], ["Y", "16l", 0.168, 0.668, 0.1424], ["In", "4a", 0, 0, 0.25], ["Ga", "8h", 0.3767, 0.8767, 0]], "relaxed_in": "r²SCAN", "starting_structure": "a calculated one from the Alexandria database"}, "values": {"plasma_frequency_eV": 1.75, "rms_fermi_velocity_1e5_m_per_s": 2.31, "resistivity_times_mean_free_path_1e-16_ohm_m2": 40.3, "lowest_plasma_frequency_eV": 1.25, "highest_plasma_frequency_eV": 1.96, "resistivity_times_mean_free_path_along_best_axis_1e-16_ohm_m2": 32.4, "resistivity_times_mean_free_path_along_worst_axis_1e-16_ohm_m2": 79.6, "spin_polarisation_of_current_percent": -11}, "ground_state": {"method": "r²SCAN", "program": "dft", "energy_above_hull_meV_per_atom": 0, "magnetic_order": "ferromagnetic", "kind_of_order_is_decided_in_this_method": false}, "notes_on_the_results": {"notes": ["The plasma frequency is 1.96 eV in the ab plane and 1.25 along c, with a root mean square of 1.75.", "The resistivity times λ is 32.4 × 10⁻¹⁶ Ω m² in the ab plane and 79.6 along c, with a harmonic mean of 40.3.", "The mean plasma frequency is 1.17 eV for the majority spin and 1.31 eV for the minority spin, which add in squares. In these sums the two spins have 0.38 and 0.21 states per eV and atom, with root-mean-square velocities of 1.92 and 2.88 × 10⁵ m/s. With one relaxation time, the current's spin polarisation is 11%, in favour of the minority spin.", "The remaining notes are on the crystal's structure and ground state.", "The magnetic order is undecided, since a rougher run with opposed spins, which are slight within the atomic spheres, ended near or below parallel spins and wasn't followed up. DFT often gives a metal weak moments that the real one lacks, so this one's may not be real."]}, "run_times": {"this_property": ["r²SCAN single point with band energies, 7 runs (16 atoms, 200 k-points, spin-polarised): from 31 s (bands at 27 k-points) to 3.0 min (bands at 320 k-points) on 16 vCPUs, summing to 11 min.", "BoltzTraP2, band interpolation and Boltzmann transport, 4 runs (16 atoms): from 4 s (20 bands, 27 irreducible k-points) to 6 s (22 bands, 330 irreducible k-points) on 4 vCPUs (AMD EPYC), summing to 19 s.", "Together these used 3.0 vCPU-hours."]}}